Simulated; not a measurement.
{"formula": "Cs2NaBiCl6", "space_group": "Fm-3m", "property": "relaxed structure and ground state", "method": {"name": "B3LYP", "program": "dft", "in_general": "The crystal is relaxed with density functional theory in a plane-wave PAW code, using B3LYP, a hybrid functional that was fitted to molecules, with a fifth of exact exchange, with spin. DFT starts from a learned potential's guess (PET-MAD or PET-OMat) where that lies near the starting structure, and from the starting structure too where the guess goes far. A few collinear magnetic orders are tried wherever a moment survives, and the relaxation keeps the starting symmetry unless such an order lowers it. All this is at 0 K, for perfectly ordered crystals, without zero-point energy, spin–orbit coupling, a Hubbard U or long-range dispersion forces. Here r²SCAN relaxes each crystal first and searches its magnetic orders. B3LYP then relaxes it again on a coarser k-mesh, and its energy is corrected to the usual mesh by the change that r²SCAN shows between the two. In HSE06, where we tested it, that leaves an error of about 2 meV per atom in an insulator, and up to 20 in a metal. Where both functionals give a crystal no moments and a gap of over 0.15 eV, and r²SCAN shows that the coarser mesh displaces its structure, that is corrected in the same way.", "caveats": ["Spin–orbit coupling, which is left out, may narrow this gap. In our tests on 266 insulators with bismuth, pooled over methods from PBE and r²SCAN to hybrids and G₀W₀, it took 0.45 eV off the gap in the median, and up to 1.7."]}, "values": {"volume_Å3_per_atom": 34.47, "density_g_per_cm3": 3.42, "formation_energy_eV_per_atom": -1.763, "band_gap_eV": 5.0, "least_direct_gap_eV": 5.16, "magnetic_order": "none"}, "structure": {"cell": {"a": 11.131}, "sites": [["Cs", "8c", 0.25, 0.25, 0.25], ["Na", "4a", 0, 0, 0], ["Bi", "4b", 0.5, 0.5, 0.5], ["Cl", "24e", 0.254, 0, 0]], "relaxed_in": "B3LYP", "starting_structure": "a measured one from the Crystallography Open Database", "before_relaxation": {"space_group": "Fm-3m", "cell": {"a": 10.843}, "sites": [["Cs", "8c", 0.25, 0.25, 0.25], ["Na", "4a", 0, 0, 0], ["Bi", "4b", 0.5, 0.5, 0.5], ["Cl", "24e", 0.2523, 0, 0]]}}, "measured": ["Measured at 298 K: a = 10.843 Å (Majher et al., Chemistry of Materials, 2019; COD 4002957). The relaxed volume is 8.2% larger. In the measured cell, the relaxed fractional coordinates put every atom within 0.02 Å of its measured place."], "notes_on_the_results": {"notes": ["Relaxed Cs₂NaBiCl₆: space group Fm-3m, 10 atoms in the primitive cell, 34.47 Å³ per atom, 3.42 g/cm³", "Neighbours: Cs has 12 Cl at 3.94 Å [CsCl₁₂ cuboctahedron]. Na has 6 Cl at 2.83 Å [NaCl₆ octahedron]. Bi has 6 Cl at 2.74 Å [BiCl₆ octahedron]. Cl has 1 Bi at 2.74 Å, 1 Na at 2.83 Å and 4 Cs at 3.94 Å.", "Formation energy: −1.763 eV per atom, from bcc Cs (space group Im-3m), bcc Na (space group Im-3m), rhombohedral Bi (space group R-3m) and Cl₂ molecules.", "Magnetism: no moments.", "r²SCAN had relaxed the crystal to 32.23 Å³ per atom.", "Band gap (B3LYP): 5.00 eV, indirect, from W to L. The least direct gap is 5.16 eV, at L. Spin–orbit coupling, which is left out, may narrow this gap. In our tests on 266 insulators with bismuth, pooled over methods from PBE and r²SCAN to hybrids and G₀W₀, it took 0.45 eV off the gap in the median, and up to 1.7. On this structure r²SCAN's gap is 4.15 eV, and its least direct gap is 4.29 eV."]}, "run_times": {"this_calculation": ["r²SCAN single point, 4 runs (10 atoms): from 4 s (2×2×2 k-mesh) to 7 s (5×5×5 k-mesh) on 4 vCPUs (AMD EPYC), summing to 22 s.", "r²SCAN relaxation (10 atoms, 3×3×3 k-mesh, 4 steps): 12 s on 4 vCPUs (AMD EPYC).", "B3LYP relaxation (10 atoms, 2×2×2 k-mesh, 5 steps): 17 s on 16 vCPUs (Intel Xeon).", "r²SCAN single point with band energies, 2 runs (10 atoms, 3×3×3 k-mesh): 5 s (bands at 13 k-points) and 7 s (bands at 22 k-points) on 4 vCPUs (AMD EPYC).", "B3LYP single point with band energies (10 atoms, 16 k-points, bands at 2 k-points): 12 s on 16 vCPUs (Intel Xeon).", "Together these used 11 vCPU-minutes."]}}